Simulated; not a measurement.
{"formula": "NaHgUBr6", "space_group": "P-31c", "property": "altermagnetism and spin splitting", "method": {"name": "r²SCAN+rVV10", "program": "dft", "known_error": "Its classing of a given order agreed with a second analysis for all 137 antiferromagnets in our tests, so it is as sure as the calculated order and structure."}, "notes": ["These values belong to the calculated collinear order, which may well not be the real one, and another order would have others.", "The values leave out spin–orbit coupling.", "The remaining notes are on the crystal's structure and ground state.", "A partly filled 5f shell has several states in r²SCAN, and a calculation can end in one that is up to 0.1 eV per atom above the lowest, with another gap and another ranking of the magnetic orders.", "The moments on uranium are the spins alone, without the orbital moment, which opposes the spin and is usually as large or larger. The real moments on uranium, and their order, may be quite different, or they may vanish.", "r²SCAN puts the filled 5f levels of uranium too high and the empty ones too low, so the real gap may be much wider than r²SCAN's, as it was by 1.5 to 2 eV in our tests of three dioxides.", "r²SCAN+rVV10 can choose the wrong magnetic order, or give one to a crystal that really has none."], "caution": "The crystal's structure or ground state is in some doubt; see the notes after the results.", "structure": {"cell": {"a": 7.314, "c": 13.78}, "sites": [["Na", "2c", "1/3", "2/3", 0.25], ["Hg", "2b", 0, 0, 0], ["U", "2d", "2/3", "1/3", 0.25], ["Br", "12i", 0.0239, 0.3717, 0.635]], "relaxed_in": "r²SCAN+rVV10", "starting_structure": "a calculated one from the Alexandria database"}, "values": {"is_altermagnet": false, "largest_spin_moment_within_a_sphere_μB": 1.49}, "ground_state": {"method": "r²SCAN+rVV10", "program": "dft", "energy_above_hull_meV_per_atom": 115, "magnetic_order": "antiferromagnetic"}, "notes_on_the_results": {"notes": ["In the calculated order, spins are opposed in 2/3 of the U–U pairs at 7.31 Å and in 1/3 at 8.08 Å. The real crystal's pattern can be another.", "It isn't an altermagnet, since a translation takes one spin's atoms to the other's, which makes the two spins' bands the same at every k-point. None of the orders that were searched is one.", "The remaining notes are on the crystal's structure and ground state.", "The crystal's relaxation moved far from the starting structure.", "The crystal's strongest bonds, judged by their lengths, formed layers before its relaxation, and now form a three-dimensional network.", "In its magnetic order, a distortion strains the crystal by up to 0.3% and shifts atoms by up to 0.02 Å, which is averaged out in the structure that is given.", "The ground state's band edges weren't searched for again with spin–orbit coupling, so its gap with that may be too wide."]}}